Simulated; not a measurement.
{"formula": "Rb2TeBr6", "space_group": "Fm-3m", "property": "relaxed structure and ground state", "method": {"name": "r²SCAN+rVV10", "program": "dft", "spin_orbit_shift_from": {"band gap": "r²SCAN+rVV10+SOC", "formation energy": "r²SCAN+rVV10+SOC"}, "in_general": "The crystal is relaxed with density functional theory in a plane-wave PAW code, using r²SCAN+rVV10, with spin. That is r²SCAN, a meta-GGA functional, with the nonlocal rVV10 term for dispersion forces. DFT starts from a learned potential's guess (PET-MAD or PET-OMat) where that lies near the starting structure, and from the starting structure too where the guess goes far. A few collinear magnetic orders are tried wherever a moment survives, and the relaxation keeps the starting symmetry unless such an order lowers it. All this is at 0 K, for perfectly ordered crystals, without zero-point energy, spin–orbit coupling or a Hubbard U."}, "values": {"volume_Å3_per_atom": 34.04, "density_g_per_cm3": 4.22, "formation_energy_eV_per_atom": -1.187, "cohesive_energy_eV_per_atom": 2.64, "band_gap_eV": 2.01, "least_direct_gap_eV": 2.33, "formation_energy_with_spin_orbit_eV_per_atom": -1.179, "band_gap_with_spin_orbit_eV": 1.93, "magnetic_order": "none"}, "structure": {"cell": {"a": 10.701}, "sites": [["Rb", "8c", 0.25, 0.25, 0.25], ["Te", "4a", 0, 0, 0], ["Br", "24e", 0.2528, 0, 0]], "relaxed_in": "r²SCAN+rVV10", "starting_structure": "a calculated one from the Materials Project", "before_relaxation": {"space_group": "Fm-3m", "cell": {"a": 11.128}, "sites": [["Rb", "8c", 0.25, 0.25, 0.25], ["Te", "4a", 0, 0, 0], ["Br", "24e", 0.2457, 0, 0]]}}, "notes_on_the_results": {"notes": ["Relaxed Rb₂TeBr₆: space group Fm-3m, 9 atoms in the primitive cell, 34.04 Å³ per atom, 4.22 g/cm³", "Neighbours: Rb has 12 Br at 3.78 Å [RbBr₁₂ cuboctahedron]. Te has 6 Br at 2.71 Å [TeBr₆ octahedron]. Br has 1 Te at 2.71 Å and 4 Rb at 3.78 Å.", "Formation energy: −1.187 eV per atom, from bcc Rb (space group Im-3m), trigonal Te (space group P3_121) and solid Br₂ (space group Cmce).", "Magnetism: no moments survive from a start with parallel spins.", "Band gap (r²SCAN+rVV10): 2.01 eV, indirect, from W to L. The least direct gap is 2.33 eV, at L.", "Band gap in r²SCAN+rVV10, with spin–orbit coupling: 1.93 eV, against 2.01 eV without it. With it the least direct gap is 2.23 eV.", "In r²SCAN+rVV10 the coupling raises the formation energy by 0.008 eV per atom, to −1.179."]}, "run_times": {"this_calculation": ["The learned potential PET-MAD, first guess at the structure, which DFT may not use (9 atoms): 13 s on 4 vCPUs (AMD EPYC).", "r²SCAN+rVV10 single point, 3 runs (9 atoms): from 4 s (5×5×5 k-mesh) to 5 s (3×3×3 k-mesh, spin-polarised) on 4 vCPUs (AMD EPYC), summing to 13 s.", "r²SCAN+rVV10 relaxation (9 atoms, 3×3×3 k-mesh, 6 steps): 8 s on 4 vCPUs (AMD EPYC).", "r²SCAN+rVV10 single point with band energies, 2 runs (9 atoms, 3×3×3 k-mesh): 5 s (bands at 22 k-points) and 5 s (bands at 13 k-points) on 4 vCPUs (AMD EPYC).", "r²SCAN+rVV10+SOC single point with band energies (9 atoms, 3×3×3 k-mesh, bands at 9 k-points): 5 s on 16 vCPUs (Intel Xeon).", "Together these used 4.3 vCPU-minutes."]}}